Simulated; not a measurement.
{"formula": "Mg3P2", "space_group": "Ia-3", "property": "point defect", "of": {"defect": "Zn on Mg's site"}, "method": {"name": "HSE06 supercell at one k-point, with the atoms held where r²SCAN left them after a search in PBEsol, and corrected for its size", "program": "VASP 6.6.1, with our DFT code for the band gap and the permittivities, and pydefect 0.10.1 for the correction"}, "notes": ["An electron that might trap itself beside it wasn't sought. Only the nearest neighbours are listed, so longer bonds may be left out.", "The remaining notes are on the crystal's structure and ground state.", "The gap in r²SCAN is typically 20 to 30% too narrow, by our tests."], "values": {"host_band_gap_eV": 2.24, "stable_charges": [0], "transition_levels": []}, "structure": {"cell": {"a": 12.011}, "sites": [["Mg", "48e", 0.1038, 0.1362, 0.6299], ["P", "8a", 0, 0, 0], ["P", "24d", 0.2737, 0, 0.25]], "relaxed_in": "r²SCAN", "starting_structure": "a measured one from the Crystallography Open Database"}, "ground_state": {"method": "r²SCAN", "program": "our DFT code", "energy_above_hull_meV_per_atom": 0, "magnetic_order": "none"}, "notes_on_the_results": {"notes": ["Charges from +2 to −2 were calculated, in a supercell of 80 atoms whose images lie 12.0 Å apart. There, at one mean-value k-point, away from Γ, VASP relaxed 19 defect structures with PBEsol, and then, with r²SCAN, the best at each charge that the defect held. A relaxation stops, often at its first step in the second functional, once it is predicted to gain under 4 meV more in the first or 8 meV in the second, and that gain is counted. One that runs out of steps may have up to 50 meV left. The size correction (after Kumagai and Oba) uses a static permittivity of 11.0.", "VASP then ran HSE06 on two of the defect's structures and on the perfect cell, with the atoms held. Those are the states that were stable in r²SCAN or might become so, and the hybrid hasn't tested any other charge. The valence-band top is the perfect cell's highest level, moved by r²SCAN's step from its k-point to the true top, and the gap of 2.2 eV is HSE06's by our DFT code.", "The defect is neutral at every Fermi level, with no level found in the gap. No positive state was found to be stable in the gap (though the crossing (+2/0) lies only 0.12 eV inside the valence band). No negative state was found to be stable in the gap.", "Counting from the valence-band top, the study from r²SCAN's energies, in the same gap, has no level in the gap.", "At a charge of 0, it has 4 P at 2.44 to 2.56 Å, where Mg had 4 P at 2.53 to 2.63 Å."], "on_the_method": {"known_error": "This sort of defect wasn't checked systematically, but donors' levels deeper than 0.1 eV were 0.3 eV from measured ones on average, and anion vacancies' 0.5 eV."}}, "run_times": {"this_property": ["Our DFT code, r²SCAN single point (40 atoms, 3×3×3 k-mesh): 14 s on 4 vCPUs (AMD EPYC).", "Our DFT code, HSE06 single point (40 atoms, 3×3×3 k-mesh): 93 s on 32 vCPUs (AMD EPYC).", "Our DFT code, r²SCAN single point with band energies (40 atoms, 3×3×3 k-mesh, bands at 4 k-points): 8 s on 16 vCPUs (AMD EPYC).", "Our DFT code, r²SCAN DFPT Γ-point phonons, permittivity and Born charges with their ground state (40 atoms, 3×3×3 k-mesh, further k-points of its own for the field's response): 2.4 min on 16 vCPUs (AMD EPYC).", "pydefect, finite-size charge corrections, 19 runs: 2 to 5 s each on 4 vCPUs, summing to 57 s.", "Its runs, timed or not, include those on the perfect crystal, and the semilocal search for the defect's structures."]}}